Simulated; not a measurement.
{"formula": "HgCd3Te4", "space_group": "I-42m", "property": "infrared spectrum", "method": {"name": "r²SCAN+rVV10, from the harmonic vibrations at Γ and the Born charges, with the response to a field in r²SCAN", "program": "dft", "known_error": "In our tests of r²SCAN on 200 measured infrared and Raman lines of 41 crystals, half of the frequencies were within 1.6% and nine in ten within 7%, soft ones worst, but no intensity was compared with a measurement."}, "notes": ["By symmetry, the optical modes are 2A1 + 2B1, seen in Raman spectra alone; 4B2 + 6E, seen in both Raman and infrared spectra; and A2, seen in neither.", "Only a few kinds of bond are examined in naming a mode's motion, so it may also stretch others.", "The lines are at their harmonic, transverse frequencies. Stability away from Γ wasn't calculated. Intensities are areas, averaged over directions and for a mole of the formula as it's written. A relative one has the largest as 100, and is null where symmetry forbids the line. Brackets give the direction of the field that is absorbed. Only the main shares of the kinetic energy are given.", "The values leave out spin–orbit coupling.", "The remaining notes are on the crystal's structure and ground state.", "Without spin–orbit coupling, a narrow gap in r²SCAN+rVV10 of a compound of Sb, Te, Hg or Tl can be too wide as well as too narrow.", "With spin–orbit coupling a gap in r²SCAN+rVV10 is usually too narrow, so it needn't be nearer the real one than the gap without."], "values": {"infrared_active_lines": 10, "strongest_line_cm-1": 132, "its_intensity_km_per_mol": 454, "total_intensity_km_per_mol": 1029, "highest_polar_longitudinal_frequency_cm-1": 162, "lines": [{"frequency_cm-1": 25, "symmetry": "E (⊥ c)", "relative_intensity": 0, "raman_active": true, "kinetic_energy": "Cd 35%, Hg 34%, Te 31%"}, {"frequency_cm-1": 30, "symmetry": "B2 (∥ c)", "relative_intensity": 0, "raman_active": true, "kinetic_energy": "Hg 47%, Cd 29%, Te 25%"}, {"frequency_cm-1": 42, "symmetry": "B1", "relative_intensity": null, "raman_active": true, "kinetic_energy": "Cd 66%, Te 34%"}, {"frequency_cm-1": 44, "symmetry": "E (⊥ c)", "relative_intensity": 0, "raman_active": true, "kinetic_energy": "Cd 53%, Te 36%"}, {"frequency_cm-1": 106, "symmetry": "E (⊥ c)", "relative_intensity": 12, "raman_active": true, "kinetic_energy": "Cd 52%, Hg 30%, Te 18%", "motion": "stretches Hg–Te"}, {"frequency_cm-1": 114, "symmetry": "B2 (∥ c)", "relative_intensity": 12, "raman_active": true, "kinetic_energy": "Cd 45%, Hg 31%, Te 24%", "motion": "stretches Hg–Te"}, {"frequency_cm-1": 122, "symmetry": "A1", "relative_intensity": null, "raman_active": true, "kinetic_energy": "Te 100%"}, {"frequency_cm-1": 123, "symmetry": "A2", "relative_intensity": null, "raman_active": false, "kinetic_energy": "Te 100%"}, {"frequency_cm-1": 130, "symmetry": "A1", "relative_intensity": null, "raman_active": true, "kinetic_energy": "Te 100%"}, {"frequency_cm-1": 132, "symmetry": "E (⊥ c)", "relative_intensity": 100, "raman_active": true, "kinetic_energy": "Cd 49%, Te 46%", "motion": "stretches Cd–Te"}, {"frequency_cm-1": 136, "symmetry": "B2 (∥ c)", "relative_intensity": 54, "raman_active": true, "kinetic_energy": "Cd 61%, Te 38%", "motion": "stretches Cd–Te"}, {"frequency_cm-1": 147, "symmetry": "E (⊥ c)", "relative_intensity": 38, "raman_active": true, "kinetic_energy": "Te 59%, Cd 40%", "motion": "stretches Cd–Te"}, {"frequency_cm-1": 150, "symmetry": "E (⊥ c)", "relative_intensity": 0, "raman_active": true, "kinetic_energy": "Te 61%, Cd 39%", "motion": "stretches Cd–Te"}, {"frequency_cm-1": 152, "symmetry": "B2 (∥ c)", "relative_intensity": 9, "raman_active": true, "kinetic_energy": "Te 65%, Cd 33%", "motion": "stretches Cd–Te"}, {"frequency_cm-1": 155, "symmetry": "B1", "relative_intensity": null, "raman_active": true, "kinetic_energy": "Te 66%, Cd 34%", "motion": "stretches Cd–Te"}]}, "structure": {"cell": {"a": 6.518, "c": 13.042}, "sites": [["Hg", "2a", 0, 0, 0], ["Cd", "2b", 0, 0, 0.5], ["Cd", "4d", 0, 0.5, 0.25], ["Te", "8i", 0.2494, 0.2494, 0.3747]], "relaxed_in": "r²SCAN+rVV10", "starting_structure": "a calculated one from the Alexandria database"}, "ground_state": {"method": "r²SCAN+rVV10", "program": "dft", "energy_above_hull_meV_per_atom": 3, "magnetic_order": "none"}, "notes_on_the_results": {"notes": ["The Born charges, as means over directions and each element's atoms, are 2.76 for Hg, 2.25 for Cd and −2.38 for Te."]}, "run_times": {"this_property": ["r²SCAN+rVV10 finite-difference Γ-point phonons with their ground state (8 atoms, 147 k-points): 75 s on 16 vCPUs (Intel Xeon).", "r²SCAN DFPT permittivity and Born charges with their ground state (8 atoms, 147 k-points, further k-points of its own for the field's response): 2.8 min on 4 vCPUs (Intel Xeon 6975P-C).", "Together these used 31 vCPU-minutes."]}}